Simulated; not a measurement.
{"formula": "Rb2Zn3SiP4", "space_group": "C222", "property": "relaxed structure and formation energy", "method": {"name": "r²SCAN", "program": "dft", "known_error": "On compounds other than oxides and halides in our tests, it missed measured formation enthalpies by 0.06 eV per atom and volumes by 1.6% on average. Its competing phases and elements may have used any of our builds. Put on one zero, their energies agreed within 0.13 meV per atom in nine of ten, but about one magnetic run in fifty ended in another state."}, "notes": ["A learned potential took the relaxation's first steps, and DFT finished it. No distortion of lower symmetry was looked for, except any that an order of spins or orbitals brings, so the crystal may be unstable against one.", "The hull is built from a list of measured and predicted phases of these elements, in the same method. Most of those were relaxed by a learned potential and then loosely by DFT, which in a few left the potential's cell as it was.", "A label such as Zn1 counts that element's sites, in the structure's order.", "Our list of phases has no other structure of this formula, so none was compared."], "values": {"formation_energy_eV_per_atom": -0.476, "energy_above_hull_meV_per_atom": 18, "cohesive_energy_eV_per_atom": 2.89, "band_gap_eV": 0.88, "gap_is_direct": true, "least_direct_gap_eV": 0.88, "density_g_per_cm3": 3.82, "volume_Å3_per_atom": 22.54, "magnetic_order": "none", "dimensions_of_bonding": 3, "is_polar": false, "nearest_neighbours_Å": {"Si–P": 2.3, "Zn–P": 2.42, "Rb–P": 3.49}, "neighbours": {"Rb": "8 P at 3.49 to 3.65 Å [RbP₈ cube]", "Zn1": "4 P at 2.43 Å, 2 Si at 2.79 Å and 2 Zn at 2.80 Å [ZnP₄ tetrahedron, angles 104 to 115°]", "Zn2": "4 P at 2.54 Å and 4 Zn (2 at 2.79 and 2 at 2.80 Å) [ZnP₄ tetrahedron]", "Zn3": "4 P at 2.42 Å, 2 Zn at 2.79 Å and 2 Si at 2.80 Å [ZnP₄ tetrahedron, angles 103 to 116°]", "Si": "4 P at 2.30 Å and 4 Zn (2 at 2.79 and 2 at 2.80 Å) [SiP₄ tetrahedron, angles 105 to 112°]", "P": "1 Si at 2.30 Å, 3 Zn (1 at 2.42, 1 at 2.43 and 1 at 2.54 Å) and 4 Rb at 3.49 to 3.65 Å"}, "shortest_distances_of_other_pairs_Å": {"Rb–Rb": 3.9}, "lowest_mixture_of_other_formulas": [{"formula": "RbZnP", "space_group": "P6_3/mmc", "share_of_atoms": 0.6, "formation_energy_eV_per_atom": -0.553, "structure_is_by_analogy": true}, {"formula": "ZnSiP2", "space_group": "I-42d", "share_of_atoms": 0.4, "formation_energy_eV_per_atom": -0.404, "structure_is_from": "the Materials Project"}], "energy_above_that_mixture_meV_per_atom": 18}, "structure": {"cell": {"a": 5.599, "b": 14.415, "c": 5.586}, "sites": [["Rb", "4k", 0.25, 0.25, 0.2434], ["Zn", "2a", 0, 0, 0], ["Zn", "2b", 0, 0.5, 0], ["Zn", "2c", 0.5, 0, 0.5], ["Si", "2d", 0, 0, 0.5], ["P", "8l", 0.2318, 0.0969, 0.7314]], "relaxed_in": "r²SCAN", "before_relaxation": {"source": "a calculated one, made by putting other elements into a structure from the Materials Project or the Crystallography Open Database and relaxing it with the learned potential PET-OMat", "space_group": "C222", "cell": {"a": 5.678, "b": 14.37, "c": 5.67}, "sites": [["Rb", "4k", 0.25, 0.25, 0.2457], ["Zn", "2a", 0, 0, 0], ["Zn", "2b", 0, 0.5, 0], ["Zn", "2c", 0.5, 0, 0.5], ["Si", "2d", 0, 0, 0.5], ["P", "8l", 0.2313, 0.0976, 0.7309]]}}, "notes_on_the_results": {"notes": ["Through their 4 P, Zn1 and Zn3 each share edges with 2 Zn and 2 Si, and corners with 4 Zn (Zn–P–Zn 109°). Through its 4 P, Zn2 shares edges with 4 Zn, and corners with 4 Si. Through its 4 P, Si shares edges with 4 Zn, and corners with 4 Zn. That count leaves out Rb.", "The formation energy is relative to bcc Rb, hcp Zn, diamond Si and black P (measured enthalpies usually start from red P or else from white P, which lies higher).", "No moments survive from a start with parallel spins.", "The band gap is direct, at Γ. The conduction bands are as low at the zone-boundary point k = (0, 1, 0), to within 0.01 eV. Here k is in the reciprocal axes of the conventional cell.", "At its size, the gap in r²SCAN is typically 20 to 40% too narrow, by our tests, and can be under half the real one."]}, "run_times": {"relaxation_and_ground_state": ["r²SCAN single point, 3 runs (10 atoms): from 14 s (36 k-points, spin-polarised) to 28 s (200 k-points) on 4 vCPUs (Intel Xeon), summing to 58 s.", "r²SCAN relaxation (10 atoms, 96 k-points, 5 steps): 19 s on 4 vCPUs (Intel Xeon).", "r²SCAN single point with band energies (10 atoms, 120 k-points, bands at 115 k-points): 12 s on 16 vCPUs (Intel Xeon).", "r²SCAN single point with band energies (10 atoms, 120 k-points, bands at 18 k-points): 18 s on 4 vCPUs (Intel Xeon).", "Together these used 9.5 vCPU-minutes."]}}